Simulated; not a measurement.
{"formula": "YCo2Ga2B", "space_group": "P4/mmm", "property": "orbital make-up of the electronic states", "method": {"name": "r²SCAN, with Löwdin's projections of the states", "program": "our DFT code", "known_error": "In our tests on 61 crystals, our DFT code and VASP agreed within 0.05 eV on a centre and 1 point on a share nine times in ten, but another choice of orbitals often changes a share by 10 to 60% of itself, and typically moves a centre by 0.1 eV, or by 0.3 for an early metal's d and 0.7 for a metal's p."}, "notes": ["Our DFT code projects the states on free atoms' orbitals, made orthogonal by Löwdin's method, and our own script averages over energy, so counts and shares are approximate.", "A shell's centre is the mean energy of the middle 80% of its filled states, over all its element's atoms, and its marks are the means around their 10% and 90% points. Its count includes its share of the bonds, so a formally empty shell has one too.", "Energies are from the Fermi level, and states are counted down to −12 eV, or −17 for Y 4d, Ga 4s, Ga 4p and B 2p. A shell may have gaps between its marks, so its centre is a mean and needn't be a level. Weight in a distant band can pull a mark far out, and the centre too.", "Densities of states are of both spins, and are converged to about 5%, except beside narrow peaks and in dips. Those at the Fermi level are averaged over about 0.1 eV, so beside a steep edge they take in its tail.", "The rest of the states lies in shells that aren't named, such as most elements' outer s, or in no orbital, as between the atoms. Most metals' empty p shells aren't projected on, so their neighbours' counts and shares take in part of that weight.", "The d shell of Y is wide enough to take in part of the neighbours' states, so its weight in the filled states and at the Fermi level can be too high.", "The remaining notes are on the crystal's structure and ground state.", "r²SCAN puts the magnetic metals Cr, Fe and Co too low in energy beside many of their compounds, so one that has been made can seem unstable, most of all where that element is among its competing phases.", "r²SCAN can give a metal moments that are too large, or that the real one lacks, and can choose the wrong order."], "values": {"filled_shells": {"Y 4d": {"electrons_per_atom": 2.2, "centre_eV": -2.84, "lower_mark_eV": -7.6, "upper_mark_eV": -0.4}, "Co 3d": {"electrons_per_atom": 7.9, "centre_eV": -2.16, "lower_mark_eV": -4.3, "upper_mark_eV": -0.7}, "Ga 4s": {"electrons_per_atom": 1.1, "centre_eV": -7.08, "lower_mark_eV": -9.6, "upper_mark_eV": -3.9}, "Ga 4p": {"electrons_per_atom": 2.3, "centre_eV": -3.29, "lower_mark_eV": -7.8, "upper_mark_eV": -0.9}, "B 2p": {"electrons_per_atom": 2.5, "centre_eV": -3.78, "lower_mark_eV": -6.6, "upper_mark_eV": -1.8}}, "states_at_the_fermi_level_per_eV_per_atom": 0.37, "mean_states_per_eV_per_atom_in_ranges_from_the_fermi_level": {"−1.5 to 0 eV": 0.75, "−0.3 to 0 eV": 0.46, "0 to 0.3 eV": 0.35, "0 to 1.5 eV": 0.43}, "shares_at_the_fermi_level_percent": {"Co 3d": 45, "Y 4d": 25, "Ga 4p": 19, "B 2p": 5, "Ga 4s": 2, "the rest": 4}, "states_at_the_fermi_level_per_eV_per_atom_of_its_element": {"Y 4d": 0.56, "Co 3d": 0.49, "Ga 4s": 0.017, "Ga 4p": 0.21, "B 2p": 0.11}}, "structure": {"cell": {"a": 3.947, "c": 5.377}, "sites": [["Y", "1a", 0, 0, 0], ["Co", "2e", 0, 0.5, 0.5], ["Ga", "2h", 0.5, 0.5, 0.2351], ["B", "1b", 0, 0, 0.5]], "relaxed_in": "r²SCAN", "starting_structure": "a calculated one from the Alexandria database"}, "ground_state": {"method": "r²SCAN", "program": "our DFT code", "energy_above_hull_meV_per_atom": 19, "magnetic_order": "ferromagnetic"}, "notes_on_the_results": {"notes": ["Within 1.5 eV of the Fermi level the density of states, per eV and atom and averaged over about 0.1 eV, is highest (1.10) at −0.85 eV. Within 1.5 eV of the Fermi level it is lowest (0.29) at the upper end of that range."]}, "run_times": {"this_property": ["Our DFT code, r²SCAN single point with density of states (6 atoms, 567 k-points, 3,468-point k-mesh for the density of states, spin-polarised): 14 s on 16 vCPUs (AMD EPYC)."]}}